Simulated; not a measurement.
{"material": "amorphous As₁₀Ge₈Se₈₂", "family": "selector and phase-change alloys", "design": {"base": "Se", "second": "Ge", "second_percent": 8, "third": "As", "third_percent": 10, "fourth": null, "fourth_percent": 0}, "nominal_atomic_percent": {"As": 10.0, "Ge": 8.0, "Se": 82.0}, "method": "A learned potential (a NEP) cooled 6 melts of about 100 atoms (starting temperature 1200 K) at 0.7 K/ps, under 0.3 GPa, and another, PET-MAD, annealed them. r²SCAN+rVV10 then relaxed each glass's atoms and volume at 0 K. The melts were cooled under a load, which was chosen to bring six trial glasses near their measured densities. So fast a quench leaves more disorder than a real glass has, and the composition may really crystallise or unmix. VASP then calculated the cells in r²SCAN+rVV10 at one k-point, without spin. A cell counts as relaxed if no force is over 0.15 eV/Å. A learned potential proposes how the ions follow a strain or a field, and directions in which it slides are pinned. That can leave one cell's modulus a fifth too high. The moduli are Voigt's averages, an upper bound. Neighbours are counted within 0.4 Å of the sum of their covalent radii but not across four-membered rings, and their means are over the atoms. The mean bond length averages each kind of bond's median. The formation energy is from the elements' crystals and molecules, whose runs had their own cutoff and k-meshes, with no correction. The electrons' responses are plain r²SCAN's. The spectrum is of independent electrons on a finer mesh, with the empty bands raised by HSE06's shift. Tauc's line is fitted where α is 100,000 to 400,000 per cm. The index is at 1550 nm, from that spectrum alone. The index leaves out the defects' absorption, below the Tauc gap or under 0.25 eV in r²SCAN. A nearly gapless cell's index can be a fifth from the others'.", "check_against_measurements": {"summary": "Against measurements on chalcogenide films and glasses, this method's mean error, and its root-mean-square error in a change, were: density 3% low and 4% (32 cases, and 1 with no value); Young's modulus 14% low and 20% (32 cases); index 7% high and 11% (18 cases); dielectric constant κ 4% high and 24% (8 cases, and 2 with no value); Tauc gap 22% low and 29% (27 cases). Over amorphous materials of all sorts, they were 1% high and 2% for 50 bond lengths, and 1% high and 13% for 53 coordination numbers. Between like materials the Tauc gap did no better than predicting no change. There were too few cases to judge dielectric constant κ. No formation energy or thermal conductivity was compared.", "properties": {"density": {"bar": "met", "least_change_taken_as_resolved": "10%"}, "Young's modulus": {"bar": "missed, with an error in a change of 20%, against a bar of 13% and 44% for predicting no change", "least_change_taken_as_resolved": "22%"}, "refractive index": {"bar": "missed, with an error in a change of 11%, against a bar of 3.5% and 22% for predicting no change", "least_change_taken_as_resolved": "13%"}, "mean bond length": {"bar": "missed, with an error in a change of 2.7% among films, against a bar of 2% and 22% for predicting no change", "least_change_taken_as_resolved": "4%"}, "mean coordination number": {"bar": "missed, with an error in a change of 13% (15% among films), against a bar of 10% and 69% for predicting no change", "least_change_taken_as_resolved": "17%"}}, "failed": {"Tauc gap, between like materials": "an error in a change of 29%, against a bar of 9% and 24% for predicting no change"}}, "remarks": ["Tauc's line is fitted to the cells' mean r²SCAN spectrum of independent electrons, raised by that much, where α is 100,000 to 400,000 cm⁻¹."], "density_g_per_cm3": {"mean": 4.229, "standard_error": 0.026, "cells": 6}, "youngs_modulus_gpa": {"mean": 12.23, "standard_error": 0.731, "cells": 6}, "refractive_index": {"mean": 2.621, "standard_error": 0.024, "cells": 4}, "static_dielectric_constant": {"mean": 8.395, "standard_error": 0.192, "cells": 3}, "tauc_gap_ev": {"mean": 1.631, "standard_error": 0.068, "cells": 4}, "mean_coordination": {"mean": 2.26, "standard_error": 0.0, "cells": 6}, "mean_bond_length_angstrom": {"mean": 2.384, "standard_error": 0.001, "cells": 6}, "formation_energy_ev_per_atom": {"mean": -0.012, "standard_error": 0.002, "cells": 6}, "reuss_lower_bound_on_youngs_modulus_gpa": 10.112, "neighbours": {"As": {"Se": {"number": 3.017, "median_distance_angstrom": 2.427}}, "Ge": {"Se": {"number": 3.979, "median_distance_angstrom": 2.386}}, "Se": {"As": {"number": 0.368, "median_distance_angstrom": 2.427}, "Ge": {"number": 0.388, "median_distance_angstrom": 2.386}, "Se": {"number": 1.244, "median_distance_angstrom": 2.357}}}, "spectrum": {"note": "Near and below the gap it includes the defect states that so fast a quench leaves.", "photon_energy_ev": [0.6, 1.1, 1.6, 2.1, 2.6, 3.1, 3.6, 4.1, 4.6], "epsilon_2": [0.0, 0.66, 0.212, 1.346, 4.141, 6.449, 7.737, 7.978, 7.348]}, "notes_on_the_results": {"remarks": ["Cell 1 gave no response to a field. Its gap in r²SCAN is under 0.25 eV, which is too narrow for a finite field.", "HSE06's highest filled and lowest empty levels at Γ, which may be a defect's, lie 0.21, 1.69, 2.00, 1.55 eV apart in the cells. It puts the six levels on each side of the gap 0.58 eV further apart, on average, than r²SCAN does.", "The cells' own indices are 2.604, 2.645, 2.561, 2.673, and those cells' mean density is 4.236 g/cm³."]}, "run_times": ["melt and quench on a learned NEP in LAMMPS, and an anneal on PET-MAD-S 1.6, 6 runs (100 atoms): 1,011 to 1,054 s each on 4 vCPUs (AMD EPYC).", "r²SCAN+rVV10 relaxation in VASP, 6 runs (100 atoms): 544 to 1,049 s each on 16 vCPUs (AMD EPYC).", "r²SCAN response to a field in VASP, with no result: 225 s on 16 vCPUs (AMD EPYC).", "r²SCAN+rVV10 elastic constants in VASP, 6 runs (100 atoms): 768 to 1,596 s each on 16 vCPUs (AMD EPYC, Intel Xeon).", "HSE06 levels in VASP, 4 runs (100 atoms): 187 to 383 s each on 16 vCPUs (AMD EPYC).", "r²SCAN optical spectrum in VASP, 4 runs (100 atoms): 551 to 1,014 s each on 16 vCPUs (AMD EPYC).", "r²SCAN response to a field in VASP, 3 runs (100 atoms): 1,907 to 2,185 s each on 16 vCPUs (AMD EPYC, Intel Xeon).", "r²SCAN+rVV10 force constants in VASP, 3 runs (100 atoms): 606 to 774 s each on 16 vCPUs (AMD EPYC)."]}